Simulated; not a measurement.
{"formula": "Li2B12H12", "space_group": "P2_1/c", "property": "orbital make-up of the electronic states", "method": {"name": "r²SCAN, with Löwdin's projections of the states", "program": "our DFT code", "known_error": "In our tests on 61 crystals, our DFT code and VASP agreed within 0.05 eV on a centre and 1 point on a share nine times in ten, but another choice of orbitals often changes a share by 10 to 60% of itself, and typically moves a centre by 0.1 eV, or by 0.3 for an early metal's d and 0.7 for a metal's p."}, "notes": ["Our DFT code projects the states on free atoms' orbitals, made orthogonal by Löwdin's method, and our own script averages over energy, so counts and shares are approximate.", "A shell's centre is the mean energy of the middle 80% of its filled states, over all its element's atoms, and its marks are the means around their 10% and 90% points. Its count includes its share of the bonds, so a formally empty shell has one too.", "Energies are from the valence-band top, and states are counted down to −12 eV, or −17 for B 2p. A shell may have gaps between its marks, so its centre is a mean and needn't be a level. Weight in a distant band can pull a mark far out, and the centre too.", "The shares of the highest filled and the lowest empty state are means over any states that are degenerate with them. Those within 0.3 eV can differ, since a flatter band nearby can outweigh that state.", "The remaining notes are on the crystal's structure and ground state.", "The gap in r²SCAN is typically 20 to 30% too narrow, by our tests."], "caution": "Some of these results are doubtful; see the notes after them.", "values": {"filled_shells": {"B 2p": {"electrons_per_atom": 2.5, "centre_eV": -2.33, "lower_mark_eV": -7.8, "upper_mark_eV": -0.2}, "H 1s": {"electrons_per_atom": 1.0, "centre_eV": -2.51, "lower_mark_eV": -5.7, "upper_mark_eV": -0.3}}, "shares_within_0.3_eV_of_the_valence_band_top_percent": {"B 2p": 82, "H 1s": 17, "the rest": 1}, "shares_within_0.3_eV_of_the_conduction_band_bottom_percent": {"H 1s": 26, "B 2p": 13, "the rest": 61}, "shares_of_the_highest_filled_state_percent": {"B 2p": 63, "H 1s": 36, "the rest": 1}, "shares_of_the_lowest_empty_state_percent": {"H 1s": 26, "B 2p": 12, "the rest": 62}}, "structure": {"cell": {"a": 6.724, "b": 9.36, "c": 9.802, "beta": 131.44}, "sites": [["Li", "4e", 0.1258, 0.1722, 0.2195], ["B", "4e", 0.2581, 0.5962, 0.316], ["B", "4e", 0.1857, 0.0433, 0.9003], ["B", "4e", 0.3188, 0.0836, 0.7973], ["B", "4e", 0.3381, 0.6162, 0.5276], ["B", "4e", 0.5526, 0.5514, 0.3603], ["B", "4e", 0.4371, 0.1752, -0.0023], ["H", "4e", 0.0839, 0.6637, 0.1855], ["H", "4e", -0.0392, 0.0712, 0.8266], ["H", "4e", 0.1891, 0.1409, 0.6517], ["H", "4e", 0.2223, 0.6995, 0.546], ["H", "4e", 0.5785, 0.5855, 0.2552], ["H", "4e", 0.3971, 0.1999, 0.4981]], "relaxed_in": "r²SCAN", "starting_structure": "a calculated one from the Materials Project"}, "ground_state": {"method": "r²SCAN", "program": "our DFT code", "energy_above_hull_meV_per_atom": 0, "magnetic_order": "none"}, "notes_on_the_results": {"notes": ["The rest of the states lies in shells that aren't named, such as most elements' outer s, or in no orbital, as between the atoms. At the conduction-band bottom it is so large that the named shells are a poor description. Most metals' empty p shells aren't projected on, so their neighbours' counts and shares take in part of that weight.", "The remaining notes are on the crystal's structure and ground state.", "The crystal's relaxation moved far from the starting structure."]}, "run_times": {"this_property": ["Our DFT code, r²SCAN single point with density of states (52 atoms, 48 k-points, 432-point k-mesh for the density of states): 43 s on 16 vCPUs (AMD EPYC)."]}}